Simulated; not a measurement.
{"formula": "La3Ga3Al2SnO14", "space_group": "P321", "property": "electronic permittivity and Born charges", "method": {"name": "HSE06 perturbation theory, with the ions held, on the structure from r²SCAN", "program": "dft", "known_error": "In our tests of HSE06 on 19 crystals without moments, the electronic permittivity was typically 2% from the measured one, and at worst 35% too low."}, "notes": ["The indices and the reflectance, at normal incidence, hold well below the gap and above the vibrations, and the polarisability is by Clausius and Mossotti's relation. A single permittivity is a mean over directions, and the single index and the reflectance follow from the mean electronic permittivity. The principal indices are listed lowest first, and the birefringence is their spread.", "Tensors have x along a and y in the plane of a and b, and a Born tensor is that of the atom at its site's listed position, with a row for each direction of the field. An element's sites are numbered in the structure's order.", "The structure's stability wasn't tested in HSE06.", "The values leave out spin–orbit coupling.", "The remaining notes are on the crystal's structure and ground state.", "The gap in r²SCAN is typically 20 to 30% too narrow, by our tests."], "values": {"electronic_permittivity": 3.49, "refractive_index": 1.87, "principal_refractive_indices": [1.867, 1.867, 1.868], "birefringence": 0.002, "reflectance_below_the_gap": 0.091, "electronic_polarisability_Å3_per_formula_unit": 32.7, "electronic_permittivity_tensor": [[3.48, 0, 0], [0, 3.48, 0], [0, 0, 3.49]], "born_charges_e": [{"site": "La", "mean": 4.07, "tensor": [[4.45, 0, 0], [0, 4.05, -0.07], [0, -0.18, 3.7]]}, {"site": "Ga", "mean": 3.0, "tensor": [[3.0, 0, 0], [0, 2.73, 0.04], [0, -0.03, 3.28]]}, {"site": "Al", "mean": 2.53, "tensor": [[2.42, -0.1, 0], [0.1, 2.42, 0], [0, 0, 2.75]]}, {"site": "Sn", "mean": 3.89, "tensor": [[3.82, 0, 0], [0, 3.82, 0], [0, 0, 4.03]]}, {"site": "O1", "mean": -2.18, "tensor": [[-2.17, 0.05, 0], [-0.05, -2.17, 0], [0, 0, -2.22]]}, {"site": "O2", "mean": -2.17, "tensor": [[-2.04, 0.24, 0.55], [0.22, -2.21, 0.12], [0.51, 0.04, -2.25]]}, {"site": "O3", "mean": -2.13, "tensor": [[-2.29, 0.15, 0.08], [0.08, -2.01, -0.38], [0.09, -0.34, -2.08]]}]}, "structure": {"cell": {"a": 8.248, "c": 5.129}, "sites": [["La", "3e", 0.4299, 0, 0], ["Ga", "3f", 0.7525, 0, 0.5], ["Al", "2d", "1/3", "2/3", 0.4638], ["Sn", "1a", 0, 0, 0], ["O", "2d", "1/3", "2/3", 0.8024], ["O", "6g", 0.0857, 0.2286, 0.7603], ["O", "6g", 0.1529, 0.6877, 0.3126]], "relaxed_in": "r²SCAN", "starting_structure": "a calculated one from the Materials Project"}, "ground_state": {"method": "r²SCAN", "program": "dft", "energy_above_hull_meV_per_atom": 17, "magnetic_order": "none"}, "run_times": {"this_property": ["HSE06 single point (23 atoms, 9 k-points): 9 s on 16 vCPUs (Intel Xeon).", "HSE06 DFPT permittivity and Born charges with their ground state (23 atoms, 9 k-points, further k-points of its own for the field's response): 77 s on 16 vCPUs (AMD EPYC).", "Together these used 23 vCPU-minutes."]}}